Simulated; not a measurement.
{"formula": "Ba2SrAlGe2", "space_group": "Ibam", "property": "magnetic ground state among collinear orders", "method": {"name": "r²SCAN", "program": "dft", "known_error": "On metals with no moment on V to Ni or in an f shell in our tests, it told rightly whether a magnet has a net moment or is an antiferromagnet in 4 of 7, gave moments to 7 of 18 that have no magnetic order, and made weak magnets' moments several times too large. Its competing phases and elements may have used any of our builds. Put on one zero, their energies agreed within 0.13 meV per atom in nine of ten, but about one magnetic run in fifty ended in another state."}, "notes": ["The moments are spins alone, and a site's is that within a sphere whose radius is about 0.4 of its atom's shortest bond.", "The polarisation is averaged over about 0.1 eV."], "caution": "Some of these results are doubtful; see the notes after them.", "structure": {"cell": {"a": 7.875, "b": 14.426, "c": 7.025}, "sites": [["Ba", "8j", 0.1804, 0.3174, 0], ["Sr", "4a", 0, 0, 0.25], ["Al", "4b", 0.5, 0, 0.25], ["Ge", "8j", 0.1987, 0.5849, 0]], "relaxed_in": "r²SCAN", "starting_structure": "a calculated one from the Alexandria database"}, "values": {"magnetic_order": "ferromagnetic", "kind_of_order_is_decided_in_this_method": false, "net_moment_μB_per_formula_unit": 0.98, "magnetisation_T": 0.057, "site_moments_μB": {"Ba": 0.08, "Sr": 0.06}, "spin_polarisation_at_fermi_level_percent": 86, "list_of_orders": [{"order": "parallel spins", "energy_meV_per_magnetic_atom": 0}, {"order": "no moments", "energy_meV_per_magnetic_atom": 26}]}, "ground_state": {"method": "r²SCAN", "program": "dft", "energy_above_hull_meV_per_atom": 98}, "notes_on_the_results": {"notes": ["A rougher run with slight opposed spins ended close enough in energy to parallel spins that those may not be the lowest, so the kind of order isn't decided.", "By their coarse meshes of k-points, the list's energies can be several meV off.", "DFT often gives a metal weak moments that the real one lacks, so this one's may not be real.", "This is the lowest state found from seven collinear starts. The list's distances and energies, per Ba or Sr atom, are from rougher runs with fewer k-points, on the structure relaxed from parallel spins. With the two compared states relaxed and with the full k-points, the best other state lies 27 meV per Ba or Sr atom higher. Most of the moment lies outside the spheres of the atoms that count as magnetic, so these energies aren't couplings between those atoms' spins. One rougher run, whose opposed spins are slight within the atomic spheres, ended 6.0 meV per Ba or Sr atom above parallel spins, and isn't counted among the other states. So parallel spins may lead by less or not at all.", "It isn't a half-metal: the minority spin has a gap of 0.44 eV, but the Fermi level lies 0.09 eV above it."]}}